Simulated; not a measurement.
{"formula": "C6H8MnN2O4S", "space_group": "Cmcm", "property": "altermagnetism and spin splitting", "method": {"name": "r²SCAN+rVV10", "program": "dft", "known_error": "Its classing of a given order agreed with a second analysis for all 137 antiferromagnets in our tests, so it is as sure as the calculated order and structure."}, "notes": ["These values belong to the calculated collinear order, which may well not be the real one, and another order would have others.", "In the calculated order, spins are opposed in half of the Mn–Mn pairs at 4.91 Å and in all at 6.57 Å. The real crystal's pattern can be another.", "The remaining notes are on the crystal's structure and ground state.", "Without a U, the gap in r²SCAN+rVV10 of a compound with moments on an open d shell can be several times too narrow.", "r²SCAN+rVV10 can choose the wrong magnetic order, or give one to a crystal that really has none."], "structure": {"cell": {"a": 6.567, "b": 7.29, "c": 16.529}, "sites": [["N", "8f", 0, 0.2129, 0.1422], ["H", "16h", 0.1259, 0.2936, 0.1472], ["H", "16h", 0.1746, 0.4015, 0.5618], ["Mn", "4c", 0, 0.0282, 0.25], ["C", "8f", 0, 0.109, 0.0692], ["C", "16h", 0.1834, 0.054, 0.0346], ["O", "8f", 0, 0.242, 0.6779], ["O", "8g", 0.1804, 0.5143, 0.25], ["S", "4c", 0, 0.637, 0.25]], "relaxed_in": "r²SCAN+rVV10", "starting_structure": "a measured one from the Crystallography Open Database"}, "values": {"is_altermagnet": false, "largest_spin_moment_within_a_sphere_μB": 4.15}, "ground_state": {"method": "r²SCAN+rVV10", "program": "dft", "energy_above_hull_meV_per_atom": 147, "magnetic_order": "antiferromagnetic"}, "notes_on_the_results": {"notes": ["It isn't an altermagnet, since a translation takes one spin's atoms to the other's, which makes the two spins' bands the same at every k-point. None of the orders that were searched is one."]}}